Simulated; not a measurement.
{"material": "amorphous As₃₂Ge₃₀Te₃₈", "family": "infrared chalcogenide glasses", "design": {"base": "As", "second": "Ge", "second_percent": 30, "third": "Te", "third_percent": 38, "fourth": null, "fourth_percent": 0}, "nominal_atomic_percent": {"As": 32.0, "Ge": 30.0, "Te": 38.0}, "method": "One cell of this glass, which learned potentials quenched from the melt and DFT then relaxed. One cell's values scatter about the glass's. The melts were cooled under a load, which was chosen to bring six trial glasses near their measured densities. So fast a quench leaves more disorder than a real glass has, and the composition may really crystallise or unmix. VASP then calculated the cells in r²SCAN+rVV10 at one k-point, without spin. A cell counts as relaxed if no force is over 0.15 eV/Å. A learned potential proposes how the ions follow a strain or a field, and directions in which it slides are pinned. That can leave one cell's modulus a fifth too high. The moduli are Voigt's averages, an upper bound. Neighbours are counted within 0.4 Å of the sum of their covalent radii but not across four-membered rings, and their means are over the atoms. The mean bond length averages each kind of bond's median. The formation energy is from the elements' crystals and molecules, whose runs had their own cutoff and k-meshes, with no correction. The electrons' responses are plain r²SCAN's. The spectrum is of independent electrons on a finer mesh, with the empty bands raised by HSE06's shift. Tauc's line is fitted where α is 100,000 to 400,000 per cm. The index is at 1550 nm, from that spectrum alone. The index leaves out the defects' absorption, below the Tauc gap or under 0.25 eV in r²SCAN. A nearly gapless cell's index can be a fifth from the others'.", "check_against_measurements": {"summary": "Against measurements on chalcogenide films and glasses, this method's mean error, and its root-mean-square error in a change, were: density 3% low and 4% (32 cases, and 1 with no value); Young's modulus 14% low and 20% (32 cases); index 7% high and 11% (18 cases); dielectric constant κ 4% high and 24% (8 cases, and 2 with no value); Tauc gap 22% low and 29% (27 cases). Over amorphous materials of all sorts, they were 1% high and 2% for 50 bond lengths, and 1% high and 13% for 53 coordination numbers. Between like materials the Tauc gap did no better than predicting no change. There were too few cases to judge dielectric constant κ. No formation energy or thermal conductivity was compared.", "properties": {"density": {"bar": "met", "least_change_taken_as_resolved": "10%"}, "Young's modulus": {"bar": "missed, with an error in a change of 20%, against a bar of 13% and 44% for predicting no change", "least_change_taken_as_resolved": "22%"}, "refractive index": {"bar": "missed, with an error in a change of 11%, against a bar of 3.5% and 22% for predicting no change", "least_change_taken_as_resolved": "13%"}, "mean bond length": {"bar": "missed, with an error in a change of 2.7% among films, against a bar of 2% and 22% for predicting no change", "least_change_taken_as_resolved": "4%"}, "mean coordination number": {"bar": "missed, with an error in a change of 13% (15% among films), against a bar of 10% and 69% for predicting no change", "least_change_taken_as_resolved": "17%"}}, "failed": {"Tauc gap, between like materials": "an error in a change of 29%, against a bar of 9% and 24% for predicting no change"}}, "atoms_in_the_cell": {"As": 32, "Ge": 30, "Te": 38}, "density_g_per_cm3": 5.209, "youngs_modulus_gpa": 28.247, "mean_coordination": 2.92, "mean_bond_length_angstrom": 2.585, "formation_energy_ev_per_atom": 0.088, "bulk_modulus_gpa": 21.065, "shear_modulus_gpa": 11.064, "failures": [], "structure_from_the_learned_potential": {"cubic_cell_side_angstrom": 14.434, "positions_angstrom": {"As": [[13.678, 13.385, 0.168], [12.004, 5.483, 14.211], [11.021, 8.763, 2.814], [5.984, 12.763, 0.97], [1.366, 2.404, 1.955], [2.262, 8.715, 3.152], [11.327, 3.44, 13.03], [1.08, 1.36, 4.195], [8.116, 4.943, 4.143], [9.184, 7.224, 2.234], [6.565, 0.039, 2.691], [12.999, 1.488, 4.157], [6.61, 8.859, 4.094], [12.054, 4.773, 2.167], [2.656, 4.495, 2.401], [0.405, 1.817, 13.279], [13.483, 13.455, 7.383], [10.456, 12.351, 10.239], [13.743, 8.246, 5.313], [5.507, 6.84, 1.351], [6.93, 13.021, 4.661], [12.63, 1.372, 14.322], [7.6, 1.454, 12.362], [1.16, 10.245, 8.332], [11.66, 7.088, 4.574], [1.238, 1.38, 9.67], [8.583, 8.214, 12.937], [4.678, 3.232, 1.558], [7.212, 8.657, 1.694], [0.582, 6.927, 3.594], [11.948, 9.609, 7.857], [13.75, 11.957, 5.412]], "Ge": [[6.779, 12.592, 8.733], [6.492, 4.794, 2.25], [0.052, 14.396, 11.506], [4.218, 7.128, 11.645], [9.962, 10.103, 9.299], [2.439, 12.077, 9.239], [1.993, 8.112, 0.785], [13.293, 2.609, 1.96], [9.843, 5.445, 7.738], [1.709, 5.728, 5.449], [2.667, 5.16, 11.336], [1.738, 9.956, 12.354], [5.768, 14.324, 12.021], [7.189, 6.994, 9.838], [9.764, 3.847, 2.556], [1.375, 13.949, 8.072], [13.263, 13.525, 3.548], [9.416, 9.884, 4.39], [13.437, 3.174, 11.83], [4.458, 12.218, 7.858], [1.013, 3.687, 8.462], [9.094, 12.174, 12.297], [5.51, 11.034, 4.239], [9.343, 7.983, 10.567], [13.451, 11.357, 8.77], [9.7, 6.46, 14.391], [5.379, 3.127, 10.556], [7.329, 0.595, 8.129], [9.558, 1.998, 5.601], [4.495, 7.643, 3.482]], "Te": [[3.395, 14.172, 6.405], [4.04, 11.424, 2.12], [7.895, 10.417, 7.698], [4.28, 6.22, 5.633], [8.833, 12.143, 3.064], [10.042, 10.272, 13.834], [4.454, 0.541, 9.896], [3.612, 3.172, 12.657], [0.017, 9.538, 14.257], [10.95, 5.993, 10.081], [4.352, 14.419, 14.188], [9.963, 1.312, 3.083], [0.06, 5.434, 11.058], [6.564, 11.819, 11.406], [9.751, 14.376, 7.062], [11.195, 11.282, 5.975], [2.082, 3.135, 5.871], [11.803, 12.385, 1.698], [11.328, 3.782, 6.379], [12.69, 11.482, 11.29], [6.451, 5.779, 12.079], [1.584, 5.586, 0.243], [1.091, 8.531, 10.261], [2.474, 12.406, 11.818], [1.006, 13.316, 2.109], [4.372, 1.307, 3.334], [7.271, 5.076, 8.045], [3.597, 4.613, 8.913], [8.949, 1.245, 10.147], [4.137, 10.17, 6.265], [5.05, 8.497, 9.576], [14.42, 6.577, 7.278], [12.922, 1.674, 9.698], [9.057, 14.255, 13.882], [7.131, 2.843, 5.45], [9.727, 7.621, 6.304], [3.969, 8.994, 13.564], [8.306, 4.148, 0.299]]}}, "structure_relaxed_by_dft": {"cubic_cell_side_angstrom": 14.429, "positions_angstrom": {"As": [[13.766, 13.371, 0.206], [12.007, 5.603, 14.174], [10.966, 8.75, 2.884], [6.056, 12.708, 0.845], [1.378, 2.335, 2.018], [2.244, 8.729, 3.171], [11.246, 3.636, 12.92], [1.083, 1.356, 4.326], [8.139, 4.977, 4.123], [9.122, 7.238, 2.256], [6.595, 14.394, 2.599], [13.027, 1.55, 4.28], [6.619, 8.858, 4.107], [12.115, 4.828, 2.127], [2.703, 4.434, 2.397], [0.452, 1.885, 13.366], [13.511, 13.538, 7.366], [10.412, 12.383, 10.238], [13.772, 8.246, 5.325], [5.454, 6.825, 1.366], [6.895, 13.011, 4.628], [12.745, 1.221, 14.423], [7.691, 1.531, 12.214], [1.12, 10.278, 8.342], [11.702, 7.053, 4.588], [1.176, 1.421, 9.717], [8.485, 8.216, 12.907], [4.726, 3.204, 1.495], [7.155, 8.659, 1.69], [0.529, 7.014, 3.519], [11.97, 9.637, 7.954], [13.842, 11.995, 5.444]], "Ge": [[6.823, 12.515, 8.681], [6.53, 4.803, 2.223], [0.15, 14.359, 11.626], [4.113, 7.199, 11.63], [9.926, 10.097, 9.342], [2.439, 12.101, 9.221], [2.002, 8.091, 0.81], [13.304, 2.578, 2.021], [9.853, 5.305, 7.847], [1.642, 5.698, 5.37], [2.571, 5.198, 11.34], [1.61, 9.948, 12.443], [5.86, 14.362, 11.919], [7.175, 7.024, 9.77], [9.803, 3.916, 2.518], [1.407, 14.009, 8.057], [13.231, 13.566, 3.598], [9.356, 9.809, 4.529], [13.414, 3.201, 11.922], [4.486, 12.2, 7.846], [1.076, 3.684, 8.341], [9.087, 12.178, 12.292], [5.464, 11.024, 4.199], [9.379, 7.903, 10.583], [13.446, 11.464, 8.794], [9.676, 6.544, 14.388], [5.409, 3.215, 10.542], [7.31, 0.537, 8.024], [9.503, 1.952, 5.522], [4.48, 7.614, 3.526]], "Te": [[3.504, 14.202, 6.411], [4.106, 11.358, 1.98], [7.88, 10.314, 7.664], [4.219, 6.25, 5.696], [8.791, 12.019, 3.082], [9.948, 10.268, 13.862], [4.542, 0.591, 9.815], [3.602, 3.2, 12.618], [14.323, 9.356, 14.418], [10.597, 5.499, 10.487], [4.473, 0.052, 14.112], [9.976, 1.385, 2.993], [14.384, 5.439, 11.016], [6.57, 11.833, 11.403], [9.7, 14.249, 6.865], [11.314, 11.216, 5.957], [2.269, 3.129, 5.873], [11.787, 12.413, 1.708], [11.292, 3.69, 6.326], [12.663, 11.585, 11.32], [6.353, 5.788, 12.003], [1.589, 5.542, 0.286], [0.962, 8.566, 10.253], [2.473, 12.434, 11.797], [1.019, 13.256, 2.219], [4.356, 1.178, 3.166], [7.223, 5.136, 7.916], [3.604, 4.639, 8.925], [9.004, 1.292, 9.963], [4.029, 10.192, 6.216], [5.028, 8.545, 9.582], [14.379, 6.424, 7.265], [12.924, 1.699, 9.773], [9.098, 14.342, 13.773], [7.086, 2.827, 5.391], [9.933, 7.575, 6.486], [3.967, 9.024, 13.573], [8.359, 4.176, 0.25]]}}, "run_times": ["melt and quench on a learned NEP in LAMMPS, and an anneal on PET-MAD-S 1.6, 6 runs (100 atoms): 826 to 1,206 s each on 4 vCPUs (AMD EPYC, Intel Xeon).", "r²SCAN+rVV10 relaxation in VASP, 6 runs (100 atoms): 488 to 1,333 s each on 16 vCPUs (AMD EPYC, Intel Xeon).", "r²SCAN response to a field in VASP, 4 runs (100 atoms): 1,767 to 5,394 s each on 16 vCPUs (AMD EPYC, Intel Xeon).", "r²SCAN+rVV10 force constants in VASP, 4 runs (100 atoms): 415 to 881 s each on 16 vCPUs (AMD EPYC, Intel Xeon).", "r²SCAN+rVV10 elastic constants in VASP, 6 runs (100 atoms): 640 to 1,102 s each on 16 vCPUs (AMD EPYC, Intel Xeon).", "HSE06 levels in VASP, 4 runs (100 atoms): 167 to 262 s each on 16 vCPUs (AMD EPYC, Intel Xeon).", "r²SCAN optical spectrum in VASP, 4 runs (100 atoms): 362 to 626 s each on 16 vCPUs (AMD EPYC, Intel Xeon)."]}